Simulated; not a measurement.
{"formula": "InNbF5", "space_group": "Imma", "property": "refractive index and optical absorption", "method": {"name": "r²SCAN by independent particles, moved to HSE06's gap, without excitons, local fields, phonons or spin–orbit coupling", "program": "dft", "known_error": "We have no test on magnets, and in our tests on 54 other crystals with direct gaps over 1.2 eV, it missed the refractive index measured below the gap by 3% on average."}, "notes": ["Spin–orbit coupling, which is left out, may change the gap and this spectrum.", "The onsets share the error of HSE06's gap. In our one test on a magnet of a 4d or 5d metal HSE06's gap was about 2 eV wider than the measured one, and in 44 magnetic insulators of 3d metals it missed by 0.7 eV on average.", "Coordinates of k are in the reciprocal axes of the conventional cell.", "The remaining notes are on the crystal's structure and ground state.", "r²SCAN can choose the wrong magnetic order, or give one to a crystal that really has none."], "caution": "Some of these results are doubtful; see the notes after them.", "values": {"refractive_index_at_long_wavelengths": 1.63, "electronic_permittivity": 2.67, "refractive_index_at_589_nm": 1.67, "refractive_index_at_589_nm_by_polarisation": {"along a": 1.67, "along b": 1.69, "along c": 1.64}, "birefringence_at_long_wavelengths": 0.04, "birefringence_at_589_nm": 0.048, "abbe_number": null, "onset_of_direct_absorption_at_1_per_μm_eV": 3.7, "onset_above_band_gap_eV": 1.39, "onset_of_direct_absorption_at_10_per_μm_eV": 3.73, "direct_absorption_at_589_nm_per_μm": 0, "efficiency_of_an_ideal_solar_cell_0.5_μm_thick_by_direct_absorption_percent": 1.1}, "structure": {"cell": {"a": 8.022, "b": 8.438, "c": 7.938}, "sites": [["In", "4e", 0, 0.25, 0.7325], ["Nb", "4c", 0.25, 0.25, 0.25], ["F", "4e", 0, 0.25, 0.1859], ["F", "8g", 0.25, 0.0246, 0.25], ["F", "8i", 0.1829, 0.25, 0.4932]], "relaxed_in": "r²SCAN", "starting_structure": "a calculated one from the Alexandria database"}, "ground_state": {"method": "r²SCAN", "program": "dft", "energy_above_hull_meV_per_atom": 73, "magnetic_order": "antiferromagnetic"}, "notes_on_the_results": {"notes": ["Every transition is moved up by 1.51 eV, which makes the least direct gap 2.39 eV, as in HSE06. The band gap in HSE06 is 2.31 eV, and without phonons nothing is absorbed between the two.", "The transition across r²SCAN's least direct gap, at the zone-boundary point k = (0, 0.5, 0.5), is forbidden or nearly so: its Kane energy 2|p|²/m is under 0.01 eV. No transition at that point up to 3.0 eV higher has a mean Kane energy of 1 eV.", "Direct absorption that is under 1 per μm, but can still matter in a thick piece, begins at the least direct gap of 2.39 eV.", "Some polarisation reaches 1 per μm at 3.70 eV, but from 3.85 to 4.14 eV none does, and only at 4.58 eV do they all. By axis, it is first reached at 3.70 eV along a, 4.14 eV along b and 4.58 eV along c. In between, the strongest absorption falls back to 0.00 per μm, at 3.94 eV.", "Up to 9 eV, the mean ε₂, smoothed by 0.1 eV, has 5 peaks, of which the lowest in energy and the most prominent are 0.67 at 3.8 eV, 0.76 at 5.1 eV, 4.3 at 6.8 eV and 3.1 at 8.4 eV.", "The mean index rises by 0.0209 from 656 to 486 nm, for an Abbe number of 32.1, which doesn't count, since the crystal absorbs at or near those wavelengths.", "Sunlight (AM1.5G) offers 8.8 mA/cm² above the band gap of 2.31 eV, of which a film 500 nm thick on a mirror, with no reflection at its front, absorbs 0.6 by direct transitions. With only the radiative loss of a perfect absorber with that gap, a film's efficiency would be 1.1%. That is as uncertain as the absorption near the edge.", "The shift exceeds the gap that it corrects, so the strength of the absorption near the edge is uncertain. Where that absorption is strong, the index is uncertain too, even at long wavelengths. In a magnet one shift for all transitions is crude, and those within an ion's own shell, which colour many such crystals, are missing. Local fields would lower the index and the absorption most for light polarised perpendicular to its chains.", "A weaker band lies below the main absorption, and the onset at 1 per μm may be either's.", "The remaining notes are on the crystal's structure and ground state.", "Against the structure on which the magnetic orders were first compared, the lowest one's relaxation strains the crystal by up to 3.4% and shifts atoms by up to 0.10 Å.", "Without a U, the gap in r²SCAN of a compound with moments on an open d shell can be several times too narrow."]}, "run_times": {"this_property": ["HSE06 single point with band energies (14 atoms, 3×3×3 k-mesh, bands at 6 k-points, spin-polarised): 24 s on 16 vCPUs (AMD EPYC).", "r²SCAN single point with independent-particle optics (14 atoms, 192 k-points, 48-point k-mesh for the optics, 124 bands, k·p interpolation between the k-points, spin-polarised): 37 s on 16 vCPUs (AMD EPYC).", "r²SCAN single point with independent-particle optics (14 atoms, 192 k-points, 1 k-point for the optics, 30 empty bands, spin-polarised): 35 s on 16 vCPUs (AMD EPYC).", "Together these used 26 vCPU-minutes."]}}